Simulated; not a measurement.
{"formula": "Sr2ScGaO5", "space_group": "Ima2", "property": "Pockels effect", "method": {"name": "r²SCAN perturbation theory for χ⁽²⁾, the Raman tensors, the Born charges and the vibrations at Γ, in a clamped cell at 0 K and at low optical frequency", "program": "The DFT code, with our own scripts for combining those by Veithen, Gonze and Ghosez's formula", "known_error": "In our tests on ten bulk crystals with gaps over 1.5 eV in r²SCAN, a main entry was typically 16% from the measured one and 0.6 to 1.3 times it, but three or four times off against films of AlN and GaN, and other entries were rougher."}, "notes": ["r is in Voigt's notation, with x, y and z along a, b and c. Symmetry gives the entries that aren't listed, and all change sign in the inverted crystal.", "Each largest value is over all polarisations of the light and directions of the field. The field's sense, which isn't given, is the one that makes r positive, and its parts' signs follow that.", "A field E changes the refractive index n by −n³rE/2.", "The remaining notes are on the crystal's structure and ground state.", "The gap in r²SCAN is typically 20 to 30% too narrow, by our tests."], "values": {"largest_r_pm_per_V": 2.88, "largest_n3r_pm_per_V": 20.2, "largest_n3r_over_the_permittivity_along_the_field_pm_per_V": 0.97, "of_the_largest_r": {"light_polarised": "along c", "field": "along c", "electrons_part_pm_per_V": 0.22, "ions_part_pm_per_V": 2.67, "clamped_permittivity_along_the_field": 20.8, "vibrations_that_give_most": [{"frequency_cm-1": 96, "part_pm_per_V": 1.09, "kinetic_energy": "43% on Sr, 32% on Ga and 24% on O"}, {"frequency_cm-1": 187, "part_pm_per_V": 0.73, "kinetic_energy": "34% on O, 30% on Sr, 20% on Ga and 17% on Sc"}, {"frequency_cm-1": 118, "part_pm_per_V": 0.72, "kinetic_energy": "51% on Sr, 29% on O and 20% on Ga"}]}, "r_pm_per_V": {"r33": -2.88, "r13": 1.85, "r51": 1.0, "r42": 0.44, "r23": 0.26}, "electrons_parts_pm_per_V": {"r33": -0.22, "r13": 0.39, "r51": 0.38, "r42": 0.21, "r23": 0.2}, "ions_parts_pm_per_V": {"r33": -2.67, "r13": 1.46, "r51": 0.62, "r42": 0.24, "r23": 0.05}, "refractive_indices_for_light_polarised": {"along a": 1.891, "along b": 1.925, "along c": 1.915}}, "structure": {"cell": {"a": 15.112, "b": 5.925, "c": 5.697}, "sites": [["Sr", "8c", 0.1116, 0.0205, 0], ["Sc", "4a", 0, 0, 0.4937], ["Ga", "4b", 0.25, 0.5722, 0.0238], ["O", "4b", 0.25, 0.6592, 0.3447], ["O", "8c", 0.012, 0.7465, 0.2459], ["O", "8c", 0.1441, 0.0663, 0.4721]], "relaxed_in": "r²SCAN", "starting_structure": "a calculated one from the Materials Project"}, "ground_state": {"method": "r²SCAN", "program": "dft", "energy_above_hull_meV_per_atom": 0, "magnetic_order": "none"}, "notes_on_the_results": {"notes": ["The electrons' response keeps r²SCAN's own gap, which is about 3.4 eV on its k-mesh, though a mesh can miss the band edges. The cell is clamped, as above its acoustic resonances, so the part that a piezoelectric strain adds is left out.", "The product n³r is largest for about the same light and field as r.", "The ratio of n³r to the clamped permittivity along the field is largest for about the same light and field as r."]}, "run_times": {"this_property": ["r²SCAN DFPT Raman tensors and χ⁽²⁾ with their ground state (18 atoms, 3×3×3 k-mesh, 5×5×5 k-mesh for the density and further k-points of its own for the field's response): 2.0 min on 16 vCPUs (AMD EPYC).", "r²SCAN DFPT Γ-point phonons, permittivity and Born charges with their ground state (18 atoms, 32 k-points, further k-points of its own for the field's response): 6.7 min on 4 vCPUs (AMD EPYC 7R43).", "Together these used 58 vCPU-minutes."]}}